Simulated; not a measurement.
{"formula": "Ni3AuSi6", "space_group": "R-3m", "property": "relaxed structure and formation energy", "method": {"name": "r²SCAN", "program": "dft", "known_error": "On alloys and other crystals with few anions or none in our tests, it missed measured formation enthalpies by 0.05 eV per atom and volumes by 1.5% on average."}, "notes": ["A learned potential took the relaxation's first steps, and DFT finished it. No distortion of lower symmetry was looked for, except any that an order of spins or orbitals brings, so the crystal may be unstable against one.", "The values with spin–orbit coupling rest on a further run, with no atom moved. All the others leave it out.", "The hull is built from a list of measured and predicted phases of these elements, in the same method. Most of those were relaxed by a learned potential and then loosely by DFT, which in a few left the potential's cell as it was.", "In our tests the cohesive energies of 22 transition metals missed by 0.4 eV per atom on average, and a compound carries its elements' errors in proportion.", "The states at the Fermi level are averaged over about 0.1 eV.", "A label such as Ni1 counts that element's sites, in the structure's order.", "The formation energy is relative to ferromagnetic fcc Ni, fcc Au and diamond Si.", "Our list of phases has no other structure of this formula, so none was compared."], "values": {"formation_energy_eV_per_atom": -0.336, "energy_above_hull_meV_per_atom": 0, "cohesive_energy_eV_per_atom": 4.88, "band_gap_eV": 0.0, "states_at_fermi_level_per_eV_per_atom": 0.15, "unenhanced_sommerfeld_coefficient_mJ_per_K2_per_mol_of_atoms": 0.35, "density_g_per_cm3": 6.59, "volume_Å3_per_atom": 13.66, "magnetic_order": "none", "formation_energy_with_spin_orbit_eV_per_atom": -0.341, "band_gap_with_spin_orbit_eV": 0.0, "states_at_fermi_level_with_spin_orbit_per_eV_per_atom": 0.15, "dimensions_of_bonding": 3, "is_polar": false, "nearest_neighbours_Å": {"Ni–Si": 2.26, "Ni–Au": 2.54}, "neighbours": {"Ni1": "8 Si (6 at 2.31 and 2 at 2.34 Å) [cube]", "Ni2": "7 Si (1 at 2.26, 3 at 2.28 and 3 at 2.36 Å) and 1 Au at 2.54 Å", "Au": "2 Ni at 2.54 Å and 6 Si at 2.69 Å", "Si1": "4 Ni (3 at 2.28 and 1 at 2.34 Å) and 6 Si (3 at 2.65 and 3 at 2.73 Å)", "Si2": "3 Ni at 2.36 Å, 3 Au at 2.69 Å and 3 Si at 2.73 Å", "Si3": "4 Ni (1 at 2.26 and 3 at 2.31 Å) and 6 Si (3 at 2.65 and 3 at 2.70 Å)"}, "shortest_distances_of_other_pairs_Å": {"Ni–Ni": 3.75, "Au–Au": 3.75}, "lowest_mixture_of_other_formulas": [{"formula": "Ni2AuSi4", "space_group": "R-3m", "share_of_atoms": 0.7, "formation_energy_eV_per_atom": -0.317, "structure_is_by_analogy": true}, {"formula": "NiSi2", "space_group": "Fm-3m", "share_of_atoms": 0.3, "formation_energy_eV_per_atom": -0.351, "structure_is_from": "the Materials Project"}], "energy_above_that_mixture_meV_per_atom": -9}, "structure": {"cell": {"a": 3.749, "c": 33.657}, "sites": [["Ni", "3a", 0, 0, 0], ["Ni", "6c", 0, 0, 0.4245], ["Au", "3b", 0, 0, 0.5], ["Si", "6c", 0, 0, 0.0697], ["Si", "6c", 0, 0, 0.2142], ["Si", "6c", 0, 0, 0.3574]], "relaxed_in": "r²SCAN", "before_relaxation": {"source": "a calculated one from the Materials Project", "space_group": "R-3m", "cell": {"a": 3.748, "c": 33.679}, "sites": [["Ni", "3a", 0, 0, 0], ["Ni", "6c", 0, 0, 0.4247], ["Au", "3b", 0, 0, 0.5], ["Si", "6c", 0, 0, 0.0698], ["Si", "6c", 0, 0, 0.2141], ["Si", "6c", 0, 0, 0.3575]]}}, "notes_on_the_results": {"notes": ["The relaxed crystal is itself among the listed phases, one from the Materials Project, and the Materials Project or the COD lists a sample in its space group.", "No lower state came from starting with parallel spins."]}, "run_times": {"relaxation_and_ground_state": ["r²SCAN single point, 5 runs (10 atoms): from 16 s (338 k-points, light settings) to 77 s (338 k-points, spin-polarised, light settings) on 4 vCPUs (AMD EPYC), summing to 3.1 min.", "r²SCAN relaxation (10 atoms, 338 k-points, 6 steps): 12 s on 16 vCPUs (AMD EPYC).", "r²SCAN single point with band energies (10 atoms, 432 k-points, bands at 160 k-points): 4 s on 16 vCPUs (AMD EPYC).", "r²SCAN single point with density of states (10 atoms, 128 k-points, 1,024-point k-mesh for the density of states): 19 s on 4 vCPUs (AMD EPYC).", "r²SCAN+SOC single point with density of states (10 atoms, 128 k-points, 1,024-point k-mesh for the density of states): 22 s on 16 vCPUs (AMD EPYC).", "Together these used 24 vCPU-minutes."]}}